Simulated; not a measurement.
{"formula": "Ti3GeC2", "space_group": "P6_3/mmc", "property": "the elastic constants, and the bulk, shear and Young's moduli", "method": {"name": "small strains, starting from the crystal as relaxed in r²SCAN", "program": "VASP 6.6.1", "run_in": "r²SCAN", "as_run": ["VASP strained the relaxed crystal, in r²SCAN."], "in_general": "The cell is strained slightly along each independent direction, its atoms are relaxed, and the elastic constants are read from the stresses, in the ground state's own method and magnetic order. The moduli are Hill's means for a dense polycrystal at 0 K. They say how a perfect crystal gives at first, and nothing of when it yields or breaks. Our DFT code, VASP or ABINIT gives the forces and stresses, and our own scripts fit the constants to them. Outside our DFT code they also relax the atoms, and they correct VASP's stress for its cutoff."}, "notes": ["VASP strained the relaxed crystal, in r²SCAN."], "structure": {"cell": {"a": 3.091, "c": 17.792}, "sites": [["Ti", "2a", 0, 0, 0], ["Ti", "4f", "1/3", "2/3", 0.1328], ["Ge", "2b", 0, 0, 0.25], ["C", "4f", "1/3", "2/3", 0.572]], "relaxed_in": "r²SCAN", "starting_structure": "a calculated one from the Materials Project"}, "values": {"bulk_modulus_in_GPa": 187, "shear_modulus_in_GPa": 137, "Young's_modulus_in_GPa": 331}, "notes_on_the_results": {"notes": ["Elastic constants in GPa (atoms relaxed under strains of about 2%, x along a and y in the plane of a and b): C₁₁ = 377, C₁₂ = 96.8, C₁₃ = 97.5, C₃₃ = 350, C₄₄ = 138.", "A polycrystal, by Hill's mean: bulk modulus 187 GPa, shear modulus 137 GPa, Young's modulus 331 GPa, Poisson's ratio 0.21."]}, "run_times": {"this_calculation": ["The learned potential PET-OMat, finite-difference Hessian to precondition DFT's relaxation, 4 runs (12 atoms): 7 to 8 s each on 4 vCPUs (Intel Xeon), summing to 30 s.", "VASP, r²SCAN relaxation in a fixed cell for the elastic constants, 2 runs (12 atoms, 1,444 k-points): 28 min (4 steps) and 32 min (5 steps) on 16 vCPUs (AMD EPYC).", "VASP, r²SCAN relaxation in a fixed cell for the elastic constants, 2 runs (12 atoms, 1,444 k-points, 3 steps): 24 to 26 min each on 32 vCPUs.", "Together these used 43 vCPU-hours."]}}